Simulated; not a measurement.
{"material": "P4/mmm CoPt(001) on Fm-3m Pt(100)", "family": "joints between two conductors", "design": {"substrate": "Pt", "film": "CoPt", "fit": 1}, "method": "One abrupt interface between two stoichiometric slabs in vacuum, at 0 K, with the film strained to the substrate. Indices are on the axes of each space group's standard setting. Each crystal was relaxed beforehand in r²SCAN+rVV10 in VASP. The learned potential PET-MAD ranked its faces and endings, and with D3 chose the arrangement, and but for magnetic metals and some other magnets set the film's thinning and inner displacements and each slab's far face, which DFT holds as they are. r²SCAN+rVV10 in our DFT code (PAW, 480 eV, dipole correction) relaxed up to 6 Å on each side of the interface, and the same atoms of each slab alone, for up to three pairs of endings. The values are those of the pair with the highest work of separation less the cost of its two cuts, which is the potential's less what the bare slabs gain in DFT.", "check_against_measurements": {"summary": "The works were compared with published values for 30 pairs. The 6 pairs of solid elements, whose values rest on estimated surface energies, were 0.27 J/m² off (root mean square), but the 24 of a metal on a carbide, nitride or boride, mostly measured as liquid drops and then raised by 28% (the median by which the solid metals' calculated surface energies exceed their liquids' measured surface tensions), were 1.3 J/m² too high on average, and their differences hardly beat predicting none (1.15 against 1.26 J/m²). The work functions of 41 faces, nearly all of elements, were 0.31 eV off, and 0.11 eV too low on average. Works between other compounds, and the distance, are unchecked. About a fifth of the library was added after this comparison: most of its magnets, ordered alloys and semimetals, every crystal of over 24 atoms, and those with Pr, Nd or a noble gas.", "properties": {"work of separation": {"bar": "missed, with an error in a change of 1.18 J/m², against a bar of 0.45 and 1.44 for predicting no change", "least_change_taken_as_resolved": "1.45 J/m²"}, "contact potential": {"bar": "missed, with an error in a change of 0.41 eV, against a bar of 0.30 and 0.82 for predicting no change", "least_change_taken_as_resolved": "0.45 eV"}}}, "warnings": ["Nothing tests how far the two crystals would react in time, or whether this interface could be grown. Other faces, endings or oxygen contents can give very different values."], "substrate": {"formula": "Pt", "space_group": "Fm-3m", "lattice_lengths_A": [3.935, 3.935, 3.935], "face": "(100)", "cells_in_the_ending": 1, "outer_planes_before_relaxing": "Pt, Pt at 2.0 Å", "bare_work_function_eV": 5.83}, "film": {"formula": "CoPt", "space_group": "P4/mmm", "lattice_lengths_A": [2.672, 2.672, 3.711], "face": "(001)", "cells_in_the_ending": 1, "outer_planes_before_relaxing": "Co, Pt at 1.9 Å", "on_the_relaxed_bare_face": "each element's outermost atom lies at a depth of 0.0 Å for Co and 1.7 Å for Pt", "note": "The lattice lengths are the unstrained crystal's, and the bare levels the strained film's.", "bare_work_function_eV": 4.37}, "fit": "1 cell of CoPt(001) on 1 of Pt(100), with [010] along [011], in 7.7 Å² and 14 atoms; the film is strained by +4.2% and +4.2% in the plane and −4.6% along its normal", "values": {"work_of_separation_J_per_m2": 5.81, "shortest_distance_across_A": 2.61, "contact_potential_eV": -1.46}, "standard_errors": {}, "definitions": {"work_of_separation_J_per_m2": "The energy to part the interface into two relaxed slabs, with the film still strained.", "shortest_distance_across_A": "The shortest distance between an atom of the substrate and one of the film.", "contact_potential_eV": "The film's work function less the substrate's, on the bare faces that join."}, "search": ["the learned potential PET-MAD, with D3's dispersion, relaxed 32 placings of 2 pairs of endings, and has a work of separation of 6.04 J/m² for this one", "CoPt ends, before relaxing and in one cell of its face, in Co, Pt at 1.9 Å", "the potential has no spin, and was given Ni in place of Co", "in the search, ferromagnetic CoPt kept its bulk's structure throughout"], "other_endings": ["in the same DFT with CoPt ending in Pt, Co at 1.9 Å, which ranks 1.17 J/m² behind: contact potential −0.51 eV and work of separation 4.56 J/m², with a bare work function of 5.32 eV for CoPt and Pt–Pt nearest across (its joined cell's furthest atom, of Pt, moved 0.05 Å)"], "bonding": "shortest distance across 2.61 Å (Co–Pt, the film's atom first); contacts within 1.17 times their covalent radii and 0.7 Å of both atoms' shortest: Co–Pt 51.7 per nm² at 2.61 Å", "structure": {"cell_A": [[2.783, 0.0, 0.0], [0.0, 2.783, 0.0], [0.0, 0.0, 38.4]], "symbols": "Pt Pt Pt Pt Pt Pt Pt Co Pt Co Pt Co Pt Co", "substrate_atoms": 6, "positions_from_the_learned_potential_A": [[1.39, 1.39, 7.28], [2.78, 2.78, 9.2], [1.39, 1.39, 11.16], [0.0, 2.78, 13.12], [1.4, 1.38, 15.09], [0.01, 2.77, 17.06], [0.01, 2.77, 31.12], [1.4, 1.37, 29.34], [0.01, 2.77, 27.57], [1.4, 1.37, 25.8], [0.01, 2.77, 24.03], [1.4, 1.37, 22.26], [0.01, 2.77, 20.49], [1.4, 1.37, 18.72]], "relaxed_positions_A": [[1.39, 1.39, 7.28], [2.78, 2.78, 9.2], [1.39, 1.39, 11.16], [0.0, 2.78, 13.1], [1.4, 1.38, 15.06], [0.01, 2.77, 17.06], [-0.0, 2.76, 31.14], [1.39, 1.37, 29.37], [-0.0, 2.76, 27.6], [1.39, 1.37, 25.83], [-0.0, 2.76, 24.05], [1.4, 1.37, 22.3], [0.01, 2.77, 20.54], [1.4, 1.38, 18.77]], "largest_force_eV_per_A": 0.02}, "run_times": ["structure search with the learned potential PET-MAD and D3 (14 atoms): 59 s on 16 vCPUs (Intel Xeon).", "r²SCAN+rVV10 relaxation of a slab in our DFT code, 5 runs (6 to 14 atoms): 16 to 134 s each on 16 vCPUs (AMD EPYC).", "r²SCAN+rVV10 single point of a slab in our DFT code, 5 runs (6 to 14 atoms): 6 to 77 s each on 16 vCPUs (AMD EPYC)."]}